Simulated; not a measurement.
{"formula": "Na6WP4", "space_group": "P6_3mc", "property": "orbital make-up of the electronic states", "method": {"name": "r²SCAN, with Löwdin's projections of the states", "program": "our DFT code", "known_error": "In our tests on 61 crystals, our DFT code and VASP agreed within 0.05 eV on a centre and 1 point on a share nine times in ten, but another choice of orbitals often changes a share by 10 to 60% of itself, and typically moves a centre by 0.1 eV, or by 0.3 for an early metal's d and 0.7 for a metal's p."}, "notes": ["Our DFT code projects the states on free atoms' orbitals, made orthogonal by Löwdin's method, and our own script averages over energy, so counts and shares are approximate.", "A shell's centre is the mean energy of the middle 80% of its filled states, over all its element's atoms, and its marks are the means around their 10% and 90% points. Its count includes its share of the bonds, so a formally empty shell has one too.", "Energies are from the valence-band top, and states are counted down to −17 eV. A shell may have gaps between its marks, so its centre is a mean and needn't be a level. Weight in a distant band can pull a mark far out, and the centre too.", "The shares of the highest filled and the lowest empty state are means over any states that are degenerate with them. Those within 0.3 eV can differ, since a flatter band nearby can outweigh that state.", "The rest of the states lies in shells that aren't named, such as most elements' outer s, or in no orbital, as between the atoms. Most metals' empty p shells aren't projected on, so their neighbours' counts and shares take in part of that weight.", "These states are calculated without spin–orbit coupling, which would split W 5d.", "The remaining notes are on the crystal's structure and ground state.", "The gap in r²SCAN is typically 20 to 30% too narrow, by our tests."], "values": {"filled_shells": {"W 5d": {"electrons_per_atom": 4.9, "centre_eV": null, "lower_mark_eV": null, "upper_mark_eV": -2.0}, "P 3p": {"electrons_per_atom": 4.3, "centre_eV": -1.68, "lower_mark_eV": -3.1, "upper_mark_eV": -0.2}}, "shares_within_0.3_eV_of_the_valence_band_top_percent": {"P 3p": 95, "W 5d": 1, "the rest": 4}, "shares_within_0.3_eV_of_the_conduction_band_bottom_percent": {"W 5d": 48, "P 3p": 27, "the rest": 26}, "shares_of_the_highest_filled_state_percent": {"P 3p": 98, "the rest": 2}, "shares_of_the_lowest_empty_state_percent": {"W 5d": 49, "P 3p": 22, "the rest": 28}}, "structure": {"cell": {"a": 9.117, "c": 7.142}, "sites": [["Na", "6c", 0.1477, 0.8523, 0], ["Na", "6c", 0.4676, 0.5324, 0.3228], ["W", "2b", "1/3", "2/3", 0.7107], ["P", "2b", "1/3", "2/3", 0.0329], ["P", "6c", 0.1946, 0.8054, 0.6083]], "relaxed_in": "r²SCAN", "starting_structure": "a calculated one from the Materials Project"}, "ground_state": {"method": "r²SCAN", "program": "our DFT code", "energy_above_hull_meV_per_atom": 0, "magnetic_order": "none"}, "notes_on_the_results": {"notes": ["Part of W 5d lies far down, among the s bands, which pull its lower mark down to −6.2 eV, and can pull its centre too, which comes out at −2.68 eV, so neither is given as a value."]}, "run_times": {"this_property": ["Our DFT code, r²SCAN single point with density of states (22 atoms, 4×4×4 k-mesh, 392-point k-mesh for the density of states): 40 s on 16 vCPUs (AMD EPYC)."]}}